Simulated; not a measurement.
{"formula": "Pt2Si", "space_group": "P-62m", "property": "shifts of the vibrations at Γ with pressure", "method": {"name": "harmonic modes at Γ, from force constants by perturbation theory in r²SCAN, in cells with 2% less and more volume, with the shape and atoms relaxed", "program": "The DFT code, with our own scripts for the modes and their slopes", "known_error": "In our only test on a metal, Sb, the slope was nearly twice the measured one, while in 14 insulators without moments, half of 62 measured slopes, all under 10 cm⁻¹ per GPa, were met within 0.4."}, "notes": ["A Grüneisen parameter is −d ln ν/d ln V, and a slope is that times the frequency over the bulk modulus, both at zero pressure and 0 K.", "A line whose frequency is imaginary or zero is given no shift.", "Under 50 cm⁻¹ neither a Grüneisen parameter nor a slope counts as a value, since a small error in the forces can change them much.", "In our tests, two codes' Grüneisen parameters differed by up to 0.15 for lines above 170 cm⁻¹, and mostly by up to 0.4 for those from 90 to 150, and none under 90 was compared. For a line near 90 cm⁻¹ that pressure softens fast, they were −5.9 and −4.4.", "A negative frequency is an imaginary one.", "The k-points can move a metal's low modes far: in our tests a denser mesh raised one by half in one metal, and made a large imaginary one real in another.", "The values leave out spin–orbit coupling.", "The remaining notes are on the crystal's structure and ground state.", "A real form can lie above another if it is made at high pressure or temperature. DFT can also misrank two forms, as r²SCAN puts rutile above anatase, and hcp Co above bcc."], "caution": "Some of these results are doubtful; see the notes after them.", "structure": {"cell": {"a": 6.473, "c": 3.612}, "sites": [["Pt", "3f", 0.3814, 0, 0], ["Pt", "3g", 0.7238, 0, 0.5], ["Si", "1a", 0, 0, 0], ["Si", "2d", "1/3", "2/3", 0.5]], "relaxed_in": "r²SCAN", "starting_structure": "a calculated one from the Materials Project"}, "values": {"highest_mode_slope_cm-1_per_GPa": null, "highest_mode_gruneisen_parameter": null, "least_gruneisen_parameter_of_modes_from_50_cm-1": null, "modes": [{"frequency_cm-1": -46, "symmetry": "A2″", "allowed_in": "infrared", "gruneisen_parameter": null, "slope_cm-1_per_GPa": null, "kinetic_energy_and_motion": "Si 95%; stretches Pt–Si"}, {"frequency_cm-1": 40, "symmetry": "A2′", "allowed_in": "neither Raman nor infrared", "gruneisen_parameter": null, "slope_cm-1_per_GPa": null, "kinetic_energy_and_motion": "Pt 100%"}, {"frequency_cm-1": 61, "symmetry": "E′", "allowed_in": "Raman and infrared", "gruneisen_parameter": null, "slope_cm-1_per_GPa": null, "kinetic_energy_and_motion": "Pt 98%"}, {"frequency_cm-1": 61, "symmetry": "A1″", "allowed_in": "neither Raman nor infrared", "gruneisen_parameter": null, "slope_cm-1_per_GPa": null, "kinetic_energy_and_motion": "Si 100%; stretches Pt–Si"}, {"frequency_cm-1": 81, "symmetry": "A1′", "allowed_in": "Raman", "gruneisen_parameter": null, "slope_cm-1_per_GPa": null, "kinetic_energy_and_motion": "Pt 100%"}, {"frequency_cm-1": 103, "symmetry": "E′", "allowed_in": "Raman and infrared", "gruneisen_parameter": null, "slope_cm-1_per_GPa": null, "kinetic_energy_and_motion": "Pt 95%"}, {"frequency_cm-1": 109, "symmetry": "E″", "allowed_in": "Raman", "gruneisen_parameter": null, "slope_cm-1_per_GPa": null, "kinetic_energy_and_motion": "Pt 100%"}, {"frequency_cm-1": 115, "symmetry": "E″", "allowed_in": "Raman", "gruneisen_parameter": null, "slope_cm-1_per_GPa": null, "kinetic_energy_and_motion": "Pt 100%"}, {"frequency_cm-1": 147, "symmetry": "E′", "allowed_in": "Raman and infrared", "gruneisen_parameter": null, "slope_cm-1_per_GPa": null, "kinetic_energy_and_motion": "Pt 96%"}, {"frequency_cm-1": 154, "symmetry": "A2′", "allowed_in": "neither Raman nor infrared", "gruneisen_parameter": null, "slope_cm-1_per_GPa": null, "kinetic_energy_and_motion": "Pt 100%"}, {"frequency_cm-1": 158, "symmetry": "A2″", "allowed_in": "infrared", "gruneisen_parameter": null, "slope_cm-1_per_GPa": null, "kinetic_energy_and_motion": "Pt 97%"}, {"frequency_cm-1": 161, "symmetry": "A1′", "allowed_in": "Raman", "gruneisen_parameter": null, "slope_cm-1_per_GPa": null, "kinetic_energy_and_motion": "Pt 100%"}, {"frequency_cm-1": 295, "symmetry": "A2″", "allowed_in": "infrared", "gruneisen_parameter": null, "slope_cm-1_per_GPa": null, "kinetic_energy_and_motion": "Si 95%; stretches Pt–Si"}, {"frequency_cm-1": 328, "symmetry": "E′", "allowed_in": "Raman and infrared", "gruneisen_parameter": null, "slope_cm-1_per_GPa": null, "kinetic_energy_and_motion": "Si 93%; stretches Pt–Si"}, {"frequency_cm-1": 375, "symmetry": "E′", "allowed_in": "Raman and infrared", "gruneisen_parameter": null, "slope_cm-1_per_GPa": null, "kinetic_energy_and_motion": "Si 94%; stretches Pt–Si"}, {"frequency_cm-1": 390, "symmetry": "E′", "allowed_in": "Raman and infrared", "gruneisen_parameter": null, "slope_cm-1_per_GPa": null, "kinetic_energy_and_motion": "Si 95%; stretches Pt–Si"}], "bulk_modulus_GPa": 215, "percent_change_of_axes_for_1_percent_of_volume": {"a": 0.24, "c": 0.52}}, "ground_state": {"method": "r²SCAN", "program": "dft", "energy_above_hull_meV_per_atom": 122, "magnetic_order": "none"}, "notes_on_the_results": {"notes": ["The line at 61 cm⁻¹ would turn imaginary within the range of volume, so its slope holds only close to the relaxed crystal.", "If it's really a metal, free electrons largely hide the infrared lines.", "An imaginary frequency means that in r²SCAN the crystal would distort along that vibration. Moving the atoms along the vibration at 46i cm⁻¹ would lower the space group to P31m.", "No shift counts as a value, since the structure is unstable as calculated.", "Its harmonic spectrum, by frozen waves, has a mode of 44i cm⁻¹ at Γ, so the crystal may distort at 0 K, and all of this is for the undistorted structure.", "The remaining notes are on the crystal's structure and ground state.", "The crystal lies 122 meV per atom above another structure of this formula, a measured one (COD 1539010) in space group I4/mmm."]}, "run_times": {"this_property": ["r²SCAN relaxation in a fixed cell, 7 runs (9 atoms, 896 k-points): from 8 s (2 steps) to 18 s (3 steps) on 16 vCPUs (AMD EPYC), summing to 96 s.", "r²SCAN DFPT Γ-point phonons with their ground state, 3 runs (9 atoms, 896 k-points): 9.2 to 14 min each on 16 vCPUs (AMD EPYC), summing to 33 min.", "Together these used 9.3 vCPU-hours."]}}